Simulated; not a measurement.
{"material": "amorphous SiO₂/largely crystalline HfO₂ with an oxide layer of 75% Sc and 25% La", "family": "dipole layers between amorphous silica and largely crystalline hafnia", "design": {"dopant": "La", "codopant": "Sc", "share": 75}, "added_cations_1e14_per_cm2": {"La": 1.81, "Sc": 5.44}, "method": "Learned potentials made this structure. NEP89 quenched the two films, and PET-MAD relaxed them, and then, with every mass set to 25 u, melted the middle of the stack at 5000 K, held it at 3200 K for 4.5 ps, cooled it to 1400 K in 9 ps and then to 100 K, and relaxed it. r²SCAN at 500 eV (PAW, Γ point, dipole correction) then relaxed it for up to 12 steps, towards 0.12 eV/Å. Atoms tagged 0 stayed where the potentials put them, and those tagged 2 moved as one body. The undoped stacks' and crystalline oxides' values were calculated beforehand in the DFT code, with the same PAW files. A threshold shift is the vacuum step of a blank, which is the same stack with a layer of HfO₂, less this stack's.", "check_against_measurements": "This method missed its check: for six elements, differences between mean shifts were 0.32 V off, where 0.25 was allowed and predicting no change gives 0.44. That supports a large change's direction, and not its size. The other quantities are unchecked. Measured with Sc alone, in other stacks: −0.05 V for a whole film of its oxide, with fixed charge taken out (Adachi et al., ECS Transactions 11(4), 157, 2007).", "limits": "There is no silicon channel, gate metal or fixed charge, and the layer was put at the interface by hand. The potentials have no explicit long-range electrostatics. PET-MAD's energies favour large dipoles more than r²SCAN's do, so it probably exaggerates differences between layers. The slab's free faces can set its gap. The melt's height is fixed by an assumed volume for each oxide, which the added thickness mostly repeats.", "note": "This is one small glass. Its step scatters from glass to glass by 0.6 to 1.2 V, depending on the layer, so only the mean of many is a prediction. A state's shares are as the DFT code divides it among the atoms, and another division would give other shares.", "zero_of_the_shifts": "The blank only adds HfO₂ to HfO₂, which should shift nothing, yet its vacuum step lies 0.26 ± 0.05 V from that of the stack with no layer, for an unknown cause. So the zero of these shifts is unsure by about that much, and those from the blank were mostly more negative than the measured ones.", "threshold_shift_of_all_cells_V": {"mean": -0.344, "standard_error": 0.061, "cells": 128, "mean_from_the_stack_with_no_layer": -0.079}, "r2SCAN": {"vacuum_step_hafnia_less_silica_eV": -1.156, "slab_gap_eV": 4.209, "highest_filled_state_shares": {"O": 0.95, "Si": 0.02, "Hf": 0.02, "Sc": 0.01, "La": 0.0}, "lowest_empty_state_shares": {"O": 0.47, "Si": 0.01, "Hf": 0.34, "Sc": 0.05, "La": 0.13}, "threshold_shift_V": -0.337, "largest_force_left_eV_per_angstrom": 0.074, "dopants": {"La": {"effective_coordination_number": 5.16, "oxygen_bond_angstrom": 2.407, "share_of_its_oxygens_on_Si": 0.64, "share_of_its_oxygens_on_Hf": 0.36}, "Sc": {"effective_coordination_number": 5.03, "oxygen_bond_angstrom": 2.086, "share_of_its_oxygens_on_Si": 0.42, "share_of_its_oxygens_on_Hf": 0.58}}, "Si_O_Si_bridges": 40, "oxygens_on_one_Si": 16, "O_O_bonds": 0}, "HSE06_on_that_structure": {"vacuum_step_hafnia_less_silica_eV": -1.264, "slab_gap_eV": 5.283}, "structure_from_the_learned_potentials": {"cell_angstrom": [10.5, 10.5, 29.0], "elements": "O Si Si O O Si Si O O Si O O Si O O O O O Si O O O O O O O O O Si O O Si O O O Si Si O O O Si O O O Si O O Si O O Si Si Si O Si O O O O Si O O Si Si Si O Si Si O O O O Hf Hf O Hf Hf O O O Hf Hf O O O O O O O O O O Hf O O O Hf Hf Hf O O O O O O Hf O Hf O O O O O O O O O Hf Hf Hf O O O Hf O O O Hf O O Hf Hf Hf O O Hf O O Hf O O Hf O Hf Sc Sc O Sc La O O O O Sc O La Sc O O O Sc O O O", "tags": "10001011111010010011000010101010111011110000100001011100011010100010011012111211221212221212222112122111222112121122222121111112121121222211112211111111111111111111", "positions_angstrom": [[10.216, 0.02, 10.217], [2.773, 7.508, 6.218], [5.548, 6.995, 7.022], [3.584, 1.217, 7.964], [2.516, 2.39, 10.023], [3.217, 6.475, 8.729], [10.201, 5.101, 10.762], [1.933, 1.487, 14.662], [3.64, 0.115, 10.426], [4.036, 10.094, 11.93], [7.726, 2.625, 9.308], [2.497, 7.604, 7.818], [3.29, 1.971, 13.887], [8.548, 8.969, 6.06], [0.393, 4.509, 6.797], [2.313, 6.174, 12.623], [6.854, 7.806, 7.534], [10.115, 5.268, 9.16], [3.76, 1.454, 9.545], [5.596, 9.606, 11.733], [9.142, 8.653, 8.631], [6.147, 5.694, 6.261], [2.276, 0.732, 5.831], [8.913, 0.657, 7.598], [0.96, 4.106, 11.142], [10.33, 0.14, 5.453], [10.058, 0.779, 12.862], [8.212, 4.478, 7.504], [9.829, 10.126, 11.75], [4.796, 1.503, 5.681], [8.98, 4.225, 11.423], [2.027, 4.667, 6.751], [3.194, 6.811, 10.344], [8.344, 9.351, 11.693], [5.138, 2.205, 9.991], [0.05, 9.358, 9.051], [6.219, 3.29, 9.475], [2.895, 9.08, 12.446], [4.033, 0.788, 13.062], [4.952, 6.322, 12.58], [6.69, 4.342, 6.962], [7.545, 0.778, 5.337], [4.416, 7.71, 6.066], [2.776, 3.269, 6.341], [7.016, 10.378, 11.514], [5.593, 3.934, 8.104], [2.401, 5.958, 5.783], [9.656, 5.201, 7.613], [9.346, 6.672, 7.002], [6.882, 4.17, 13.038], [8.824, 0.057, 6.066], [2.471, 3.489, 11.176], [3.647, 5.961, 11.776], [0.939, 8.307, 9.831], [1.202, 10.078, 6.158], [2.55, 5.073, 8.239], [4.798, 6.534, 8.383], [10.26, 6.459, 11.615], [3.713, 4.481, 11.07], [6.364, 1.635, 6.094], [6.498, 4.54, 10.431], [6.475, 1.238, 7.676], [7.45, 4.804, 11.693], [3.366, 1.736, 6.448], [7.773, 1.135, 8.66], [0.888, 9.844, 7.749], [4.455, 6.307, 16.892], [8.456, 7.984, 7.326], [6.737, 3.186, 5.849], [2.537, 2.881, 12.695], [7.308, 0.221, 9.927], [1.851, 8.677, 5.565], [2.645, 0.624, 18.436], [4.59, 2.138, 23.237], [6.704, 4.4, 15.522], [9.843, 0.351, 17.98], [1.056, 8.364, 19.503], [2.839, 0.99, 23.661], [0.81, 4.768, 17.873], [8.235, 9.275, 17.663], [2.837, 10.056, 22.134], [6.342, 10.054, 22.132], [3.085, 2.484, 18.942], [4.59, 3.391, 21.655], [2.888, 6.466, 16.466], [6.342, 8.681, 23.602], [9.84, 8.68, 23.613], [8.101, 8.643, 21.65], [9.799, 10.402, 15.963], [2.838, 6.242, 23.662], [6.641, 1.156, 16.075], [4.59, 0.666, 21.846], [9.837, 4.8, 22.138], [8.089, 5.919, 21.842], [6.341, 0.989, 23.66], [8.479, 4.068, 17.781], [9.494, 5.876, 18.673], [4.589, 7.389, 23.234], [4.596, 3.871, 19.338], [1.082, 8.643, 21.65], [8.092, 3.393, 21.653], [8.202, 9.142, 14.344], [6.362, 4.469, 20.041], [2.764, 10.042, 20.036], [1.089, 0.67, 21.845], [2.836, 4.802, 22.14], [4.588, 5.916, 21.847], [4.427, 8.632, 19.42], [8.231, 1.338, 18.702], [6.341, 3.431, 23.608], [1.24, 9.808, 17.846], [8.092, 0.67, 21.842], [6.367, 9.564, 19.845], [9.823, 4.31, 20.01], [1.089, 3.392, 21.658], [2.836, 8.682, 23.602], [6.34, 6.241, 23.661], [8.092, 2.136, 23.236], [6.34, 4.803, 22.137], [8.912, 8.239, 15.928], [4.591, 8.641, 21.65], [0.416, 7.32, 17.897], [4.945, 7.342, 18.049], [6.302, 5.869, 14.014], [2.804, 7.532, 19.633], [5.292, 6.593, 15.551], [9.869, 9.825, 19.82], [8.091, 7.389, 23.233], [9.892, 7.269, 20.118], [9.835, 3.429, 23.612], [0.975, 6.164, 16.297], [1.241, 3.585, 19.396], [1.086, 7.39, 23.235], [2.838, 4.698, 20.031], [9.836, 6.237, 23.662], [9.84, 10.051, 22.136], [9.84, 0.986, 23.663], [1.087, 5.917, 21.846], [8.161, 8.466, 19.592], [0.689, 1.783, 18.538], [4.242, 2.746, 14.891], [8.657, 4.44, 15.85], [2.84, 3.431, 23.613], [1.089, 2.136, 23.24], [7.86, 3.202, 19.465], [8.013, 0.777, 14.551], [4.644, 4.742, 17.483], [8.847, 7.568, 12.823], [1.125, 9.84, 14.465], [7.238, 0.954, 12.678], [8.951, 2.606, 14.938], [4.409, 10.246, 18.016], [0.13, 4.748, 15.049], [5.596, 2.992, 16.282], [9.194, 6.26, 16.665], [0.141, 3.054, 13.487], [1.545, 7.711, 11.554], [8.143, 6.594, 14.518], [5.792, 2.418, 18.377], [7.512, 6.402, 11.995], [6.473, 0.516, 17.981], [7.712, 6.754, 18.881], [0.116, 8.884, 12.494], [0.259, 7.814, 15.192]]}, "structure_after_r2SCAN": {"cell_angstrom": [10.5, 10.5, 29.0], "elements": "O Si Si O O Si Si O O Si O O Si O O O O O Si O O O O O O O O O Si O O Si O O O Si Si O O O Si O O O Si O O Si O O Si Si Si O Si O O O O Si O O Si Si Si O Si Si O O O O Hf Hf O Hf Hf O O O Hf Hf O O O O O O O O O O Hf O O O Hf Hf Hf O O O O O O Hf O Hf O O O O O O O O O Hf Hf Hf O O O Hf O O O Hf O O Hf Hf Hf O O Hf O O Hf O O Hf O Hf Sc Sc O Sc La O O O O Sc O La Sc O O O Sc O O O", "tags": "10001011111010010011000010101010111011110000100001011100011010100010011012111211221212221212222112122111222112121122222121111112121121222211112211111111111111111111", "positions_angstrom": [[10.217, 0.034, 10.199], [2.773, 7.508, 6.218], [5.548, 6.995, 7.022], [3.584, 1.217, 7.964], [2.504, 2.368, 9.995], [3.217, 6.475, 8.729], [10.217, 5.104, 10.75], [1.933, 1.402, 14.621], [3.632, 0.082, 10.4], [4.035, 10.07, 11.905], [7.726, 2.613, 9.317], [2.497, 7.604, 7.818], [3.248, 1.937, 13.817], [8.548, 8.969, 6.06], [0.393, 4.509, 6.797], [2.344, 6.176, 12.635], [6.854, 7.806, 7.534], [10.115, 5.268, 9.16], [3.754, 1.433, 9.542], [5.585, 9.561, 11.7], [9.142, 8.653, 8.631], [6.147, 5.694, 6.261], [2.276, 0.732, 5.831], [8.913, 0.657, 7.598], [0.974, 4.116, 11.097], [10.33, 0.14, 5.453], [9.981, 0.739, 12.85], [8.212, 4.478, 7.504], [9.812, 10.107, 11.719], [4.796, 1.503, 5.681], [9.004, 4.201, 11.379], [2.027, 4.667, 6.751], [3.164, 6.786, 10.334], [8.34, 9.324, 11.627], [5.129, 2.185, 9.989], [0.05, 9.358, 9.051], [6.209, 3.269, 9.471], [2.898, 9.068, 12.444], [4.055, 0.797, 12.997], [4.989, 6.324, 12.451], [6.69, 4.342, 6.962], [7.545, 0.778, 5.337], [4.416, 7.71, 6.066], [2.776, 3.269, 6.341], [6.999, 10.334, 11.456], [5.593, 3.934, 8.104], [2.401, 5.958, 5.783], [9.656, 5.201, 7.613], [9.346, 6.672, 7.002], [6.97, 4.17, 13.015], [8.824, 0.057, 6.066], [2.46, 3.468, 11.144], [3.64, 5.941, 11.744], [0.934, 8.307, 9.833], [1.202, 10.078, 6.158], [2.55, 5.073, 8.239], [4.798, 6.534, 8.383], [10.292, 6.451, 11.606], [3.709, 4.45, 11.072], [6.364, 1.635, 6.094], [6.486, 4.512, 10.427], [6.475, 1.238, 7.676], [7.482, 4.801, 11.646], [3.366, 1.736, 6.448], [7.773, 1.135, 8.66], [0.888, 9.844, 7.749], [4.307, 6.236, 16.752], [8.456, 7.984, 7.326], [6.737, 3.186, 5.849], [2.462, 2.823, 12.643], [7.284, 0.179, 9.875], [1.851, 8.677, 5.565], [2.518, 0.569, 18.216], [4.452, 2.056, 23.033], [6.592, 4.39, 15.45], [9.709, 0.314, 17.815], [0.919, 8.313, 19.293], [2.701, 0.907, 23.457], [0.671, 4.7, 17.677], [8.071, 9.248, 17.492], [2.699, 9.973, 21.929], [6.204, 9.972, 21.928], [2.945, 2.429, 18.714], [4.452, 3.309, 21.451], [2.744, 6.404, 16.326], [6.204, 8.599, 23.398], [9.702, 8.598, 23.409], [7.963, 8.561, 21.446], [9.685, 10.343, 15.815], [2.7, 6.16, 23.458], [6.536, 1.123, 15.937], [4.452, 0.584, 21.642], [9.699, 4.718, 21.934], [7.951, 5.837, 21.638], [6.203, 0.907, 23.456], [8.36, 3.966, 17.617], [9.368, 5.808, 18.486], [4.451, 7.306, 23.03], [4.458, 3.794, 19.177], [0.944, 8.56, 21.446], [7.954, 3.311, 21.449], [8.088, 9.102, 14.236], [6.229, 4.418, 19.849], [2.612, 9.996, 19.824], [0.951, 0.588, 21.64], [2.698, 4.72, 21.936], [4.45, 5.834, 21.643], [4.282, 8.586, 19.226], [8.102, 1.27, 18.545], [6.203, 3.348, 23.404], [1.124, 9.756, 17.598], [7.954, 0.587, 21.637], [6.229, 9.492, 19.659], [9.694, 4.245, 19.819], [0.95, 3.309, 21.454], [2.697, 8.6, 23.397], [6.201, 6.159, 23.456], [7.954, 2.054, 23.031], [6.201, 4.72, 21.933], [8.78, 8.159, 15.81], [4.453, 8.559, 21.446], [0.261, 7.287, 17.683], [4.814, 7.267, 17.902], [6.229, 5.85, 13.948], [2.659, 7.489, 19.432], [5.136, 6.558, 15.416], [9.746, 9.762, 19.621], [7.953, 7.306, 23.029], [9.76, 7.202, 19.915], [9.697, 3.346, 23.407], [0.834, 6.086, 16.101], [1.108, 3.515, 19.196], [0.948, 7.307, 23.03], [2.698, 4.625, 19.834], [9.698, 6.155, 23.458], [9.702, 9.968, 21.931], [9.701, 0.903, 23.458], [0.949, 5.835, 21.642], [8.025, 8.392, 19.395], [0.56, 1.716, 18.35], [4.162, 2.798, 14.782], [8.544, 4.323, 15.701], [2.701, 3.349, 23.409], [0.951, 2.053, 23.036], [7.719, 3.124, 19.298], [7.951, 0.708, 14.457], [4.512, 4.679, 17.329], [8.842, 7.561, 12.772], [1.11, 9.761, 14.506], [7.216, 0.944, 12.578], [8.9, 2.502, 14.868], [4.276, 10.181, 17.813], [0.0, 4.688, 14.851], [5.505, 2.954, 16.184], [9.1, 6.15, 16.476], [0.055, 2.976, 13.357], [1.55, 7.71, 11.557], [7.996, 6.636, 14.429], [5.668, 2.338, 18.249], [7.563, 6.397, 11.872], [6.354, 0.436, 17.808], [7.586, 6.699, 18.642], [0.113, 8.885, 12.458], [0.093, 7.717, 14.982]]}, "run_times": ["melt and quench of 2 cells with the learned potential PET-MAD, 64 runs (164 atoms): 1,986 to 5,424 s each on 4 vCPUs (AMD EPYC, Intel Xeon).", "r²SCAN relaxation, 128 runs (164 atoms): 110 to 802 s each on 16 vCPUs (AMD EPYC, Intel Xeon).", "HSE06 single point, 4 runs (164 atoms): 373 to 626 s each on 16 vCPUs (AMD EPYC, Intel Xeon)."]}